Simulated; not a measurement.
{"formula": "Ta", "space_group": "Im-3m", "property": "sound speeds, the Debye temperature, and rough estimates of the thermal conductivity", "method": {"name": "Christoffel's equation for sound, starting from the crystal as relaxed in PBEsol", "program": "dft", "run_in": "PBEsol", "by_quantity": ["Debye temperature, longitudinal speed of sound, transverse speed of sound: PBEsol, from the elastic constants"], "in_general": "The elastic constants, from strained cells in the ground state's own method, give the speeds and the Debye temperature. Cahill's model gives the conductivity of a glass, and Slack's formula a rough one for the crystal, with no scattering calculated and the anharmonicity guessed from Poisson's ratio. In our test on 51 measured crystals, with r²SCAN's elastic constants, Slack's was typically off by a factor of 2.6, either way. The ground state's own program gives the stresses. Our own scripts fit the elastic constants to them, and apply the published formulas."}, "structure": {"cell": {"a": 3.282}, "sites": [["Ta", "2a", 0, 0, 0]], "relaxed_in": "PBEsol", "starting_structure": "a measured one from the Crystallography Open Database"}, "values": {"longitudinal_sound_speed_of_a_polycrystal_in_km/s": 4.2, "shear_sound_speed_of_a_polycrystal_in_km/s": 2.01, "Debye_mean_of_the_sound_speeds_in_km/s": 2.26, "highest_sound_speed_in_any_direction_in_km/s": 4.28, "lowest_sound_speed_in_any_direction_in_km/s": 1.85, "acoustic_impedance_of_a_polycrystal_in_MRayl": 71.4, "Debye_temperature_from_the_elastic_constants_in_K": 258, "least_lattice_thermal_conductivity_at_300_K_by_Cahill's_model_in_W/(m_K)": 0.63, "lattice_thermal_conductivity_at_300_K_by_Slack's_formula_in_W/(m_K)": null}, "notes_on_the_results": {"notes": ["Sound, from the elastic constants by the DFT code's PBEsol: in a polycrystal 4.20 km/s lengthwise and 2.01 in shear, from a bulk modulus of 208 GPa, a shear modulus of 68.9 GPa and a density of 17.00 g/cm³. Its acoustic impedance is 71.4 MRayl.", "The three waves' speeds in km/s are 4.10, 2.13 and 2.13 along a. Over all directions they range from 1.85 to 4.28.", "Debye temperature: 258 K, from a mean speed of 2.26 km/s, which is over the single crystal's directions and weights the slowest waves most.", "Cahill's model gives 0.63 W/(m K) at 300 K for the conductivity that its lattice would have as a glass, which is roughly the least that it could have.", "In PBEsol it is a metal, whose electrons carry and scatter heat, so Slack's estimate is left out."]}, "run_times": {"this_calculation": ["PBEsol relaxation in a fixed cell for the elastic constants, 2 runs (1 atom, 29×29×29 k-mesh, 1 step): 6 s each on 4 vCPUs (AMD EPYC)."]}}